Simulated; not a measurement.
{"formula": "ZnFe2O4", "space_group": "Fd-3m", "property": "the electronic and static permittivities, Born charges and optical vibrations at Γ", "method": {"name": "the dielectric response, starting from the crystal as relaxed in PBE+U (U = 3.5 eV on Fe)", "program": "our DFT code", "run_in": "PBE+U", "as_run": ["Our DFT code calculated the response to a field and the vibrations at Γ by perturbation theory in PBE+U, for the relaxed crystal, in its magnetic order and averaged over that order's domains."], "by_quantity": ["birefringence: PBE+U, of the electrons alone, at long wavelengths; in size", "refractive index: PBE+U, of the electrons alone, at long wavelengths"], "in_general": "Perturbation theory gives the electronic permittivity and, except in most magnets, the Born charges. Where it can't take the ground state's functional, another stands in. Harmonic vibrations give the ions' part. Against measurements, r²SCAN's electronic permittivity was typically 5% off (HSE06's 2%), at worst 31% high or 66% low, and the top frequency 3%. Across 120 crystals, r²SCAN's static permittivity was typically 4% off below 20, and 21% above. Our DFT code gives the electrons' response and force constants. A repeat uses VASP. Our own scripts take slopes where runs give only forces or Berry phases, impose symmetry and sum rules, find the modes, and apply Gonze and Lee's formulas."}, "notes": ["Our DFT code calculated the response to a field and the vibrations at Γ by perturbation theory in PBE+U, for the relaxed crystal, in its magnetic order and averaged over that order's domains."], "values": {"electronic_permittivity": 6.29, "static_permittivity": 19.3, "refractive_index": 2.509, "birefringence": 0, "lowest_optical_vibration_at_Γ_in_cm⁻¹": 110, "highest_vibration_at_Γ_without_the_longitudinal_shift_in_cm⁻¹": 612, "highest_vibration_at_Γ_with_the_longitudinal_shift_in_cm⁻¹": 612}, "structure": {"origin_choice": 2, "cell": {"a": 8.548}, "sites": [["Zn", "8a", 0.125, 0.125, 0.125], ["Fe", "16d", 0.5, 0.5, 0.5], ["O", "32e", 0.2604, 0.2604, 0.2604]], "relaxed_in": "PBE+U (U = 3.5 eV on Fe)", "starting_structure": "a measured one from the Crystallography Open Database"}, "notes_on_the_results": {"notes": ["Electronic permittivity ε∞, with the ions held: 6.29. Well below the gap and above the vibrations, the mean gives a refractive index of 2.509.", "Born charges in e, as means over directions: Zn +2.48, Fe +3.56 (principal values +2.89, +2.89 and +4.89), O −2.40.", "Static permittivity, with the ions free and the cell held: 19.3. Of the 13.0 that the ions add to the mean, 7.69 comes from the vibration at 292 cm⁻¹ (kinetic energy 51% Fe, 33% O and 16% Zn) and 4.72 from that at 326 cm⁻¹ (48% Fe and 47% O). The lowest vibration that adds 0.1 or more is at 153 cm⁻¹ (52% Zn and 39% Fe), and adds 0.12. The polar vibrations' mean frequency, weighted by what each adds and taken over inverse squares, is 303 cm⁻¹.", "Optical vibrations at Γ, without the longitudinal shift, in cm⁻¹: 110 (×3), 153* (×3), 165 (×3), 194 (×2), 292* (×3), 299 (×3), 326* (×3), 328 (×2), 336 (×3), 382, 403 (×3), 450 (×2), 478* (×3), 530 (×3), 591, 612. Those marked * are infrared-active. The lowest one's kinetic energy is 95% Fe, and the highest one's 100% O. With the field that a long polar wave brings, the polar vibrations reach 568 cm⁻¹ at most, so the highest frequency is still the 612 of one that isn't polar."]}, "run_times": {"this_calculation": ["Our DFT code, PBE+U DFPT Γ-point phonons, permittivity and Born charges with their ground state (28 atoms, 64 k-points, 64-point k-mesh for the field's response in a reduced basis, spin-polarised): 37 min on 16 vCPUs (AMD EPYC)."]}}